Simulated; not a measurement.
{"formula": "PrMn7O12", "space_group": "C2/m", "property": "relaxed structure and formation energy", "method": {"name": "r²SCAN+U (U = 1.7 eV on Mn)", "program": "our DFT code", "known_error": "On oxides and halides with a U in our tests, it missed measured formation enthalpies by 0.03 eV per atom and volumes by 1% on average. Its competing phases and elements may have used any of our builds. Put on one zero, their energies agreed within 0.13 meV per atom in nine of ten, but about one magnetic run in fifty ended in another state."}, "notes": ["A learned potential took the relaxation's first steps, and DFT finished it. No distortion of lower symmetry was looked for, except any that an order of spins or orbitals brings, so the crystal may be unstable against one.", "The hull is built from a list of measured and predicted phases of these elements, in the same method. Most of those were relaxed by a learned potential and then loosely by DFT, which in a few left the potential's cell as it was.", "The energies of the metals with a U, and of O₂, F₂ and Cl₂, each have a shift that is fitted to measured formation enthalpies.", "The states at the Fermi level are averaged over about 0.1 eV.", "A label such as Mn1 counts that element's sites, in the structure's order.", "The crystal's structure is within 0.1 Å of space group Im-3.", "The formation energy is relative to double hcp Pr, Mn's fitted energy and O₂'s fitted energy.", "Pr is calculated as trivalent, with its 4f electrons held in the core, so their moment and levels are left out. Its PAW file is pslibrary's, regenerated with an added f projector that was set by agreement with VASP.", "Holding 4f in the core leaves false steps in formation energy from one lanthanide to the next. In our tests against measurement, and relative to La₂O₃, the sesquioxides in plain r²SCAN are bound too weakly by 0.4 eV for each Pr, 0.25 for Nd and 0.1 for Sm, and too strongly by up to 0.1 for Tb to Er and 0.2 for Tm. Gd's and Lu's, with 4f in the valence, are 0.15 and 0.2 too weak on that scale. The steps are smaller in alloys. The energy above the hull mostly cancels these steps. A frozen 4f shell overstates the lanthanides' contraction.", "r²SCAN+U can choose the wrong magnetic order, or give one to a crystal that really has none."], "caution": "Some of these results are doubtful; see the notes after them.", "structure": {"cell": {"a": 10.568, "b": 7.463, "c": 7.473, "beta": 134.81}, "sites": [["Pr", "2a", 0, 0, 0], ["Mn", "2b", 0, 0.5, 0], ["Mn", "2c", 0, 0, 0.5], ["Mn", "2d", 0, 0.5, 0.5], ["Mn", "4e", 0.25, 0.25, 0], ["Mn", "4f", 0.25, 0.25, 0.5], ["O", "4i", 0.1732, 0, 0.8662], ["O", "4i", 0.1765, 0, 0.4851], ["O", "8j", 0.0057, 0.3083, 0.8308], ["O", "8j", 0.1917, 0.3247, 0.6922]], "relaxed_in": "r²SCAN+U (U = 1.7 eV on Mn)", "before_relaxation": {"source": "a calculated one from the Materials Project", "space_group": "C2/m", "cell": {"a": 10.701, "b": 7.553, "c": 7.576, "beta": 134.7}, "sites": [["Pr", "2a", 0, 0, 0], ["Mn", "2b", 0, 0.5, 0], ["Mn", "2c", 0, 0, 0.5], ["Mn", "2d", 0, 0.5, 0.5], ["Mn", "4e", 0.25, 0.25, 0], ["Mn", "4f", 0.25, 0.25, 0.5], ["O", "4i", 0.1713, 0, 0.8667], ["O", "4i", 0.1777, 0, 0.4868], ["O", "8j", 0.0076, 0.3073, 0.8336], ["O", "8j", 0.1922, 0.3252, 0.6879]]}}, "values": {"formation_energy_eV_per_atom": -2.255, "energy_above_hull_meV_per_atom": 12, "band_gap_eV": 0.0, "states_at_fermi_level_per_eV_per_atom": 0.14, "unenhanced_sommerfeld_coefficient_mJ_per_K2_per_mol_of_atoms": 0.33, "density_g_per_cm3": 5.7, "volume_Å3_per_atom": 10.45, "magnetic_order_without_4f_moments": "ferromagnetic", "kind_of_order_is_decided_in_this_method": false, "net_moment_without_4f_moments_μB_per_formula_unit": 28.0, "dimensions_of_bonding": 3, "is_polar": false, "nearest_neighbours_Å": {"Mn–O": 1.94, "Pr–O": 2.63}, "neighbours": {"Pr": "12 O (2 at 2.63, 4 at 2.65 and 6 at 2.66 Å) [PrO₁₂ icosahedron]", "Mn1 and Mn2": "8 O (4 at 1.94 to 1.95 and 4 at 2.82 to 2.84 Å) [MnO₄ square, angles 85 to 95°; 4 more O at 3.35 Å]", "Mn3": "4 O at 1.94 Å [MnO₄ square, angles 85 to 95°]", "Mn4": "6 O (2 at 1.96 and 4 at 2.00 Å) [MnO₆ octahedron]", "Mn5": "6 O (2 at 1.99, 2 at 2.00 and 2 at 2.05 Å) [MnO₆ octahedron]", "O1 and O3": "3 Mn at 1.94 to 2.05 Å and 1 Pr at 2.63 to 2.65 Å", "O2 and O4": "4 Mn (3 at 1.94 to 2.00 and 1 at 2.82 Å) and 1 Pr at 2.66 Å"}, "shortest_distances_of_other_pairs_Å": {"Pr–Mn": 3.23, "Mn–Mn": 3.23}, "lowest_mixture_of_other_formulas": [{"formula": "PrMn2O5", "space_group": "Pbam", "share_of_atoms": 0.4, "formation_energy_eV_per_atom": -2.604, "structure_is_from": "the Materials Project"}, {"formula": "Mn3O4", "space_group": "I4_1/amd", "share_of_atoms": 0.35, "formation_energy_eV_per_atom": -2.061}, {"formula": "Mn2O3", "space_group": "Pbca", "share_of_atoms": 0.25, "formation_energy_eV_per_atom": -2.018, "structure_is_from": "the Materials Project"}], "energy_above_that_mixture_meV_per_atom": 12}, "notes_on_the_results": {"notes": ["Through its 12 O, Pr shares faces with 8 Mn, edges with 6 Mn, and corners with 8 Mn. Through its 4 to 8 O, each Mn shares faces with 0 to 2 Pr, edges with 0 to 2 Pr and 2 to 12 Mn, and corners with 0 to 4 Pr and 0 to 8 Mn.", "Occupations of the d shells' natural orbitals, out of 1 for each spin, with U = 1.7 eV on Mn: Mn1, majority 1.00, 0.99 × 2, 0.97, 0.56 and minority 0.24, 0.09, 0.08, 0.05 × 2; Mn2, majority 1.00, 0.99 × 2, 0.98, 0.57 and minority 0.24, 0.09, 0.08, 0.05 × 2; Mn3, majority 1.00, 0.99 × 2, 0.98, 0.57 and minority 0.24, 0.09, 0.08, 0.05 × 2; Mn4, majority 0.99 × 3, 0.76, 0.69 and minority 0.20, 0.19, 0.08, 0.07, 0.06. Other sites are left out.", "The electrons with a U may settle in several states, and this is the lowest that a search found in this cell.", "The crystal comes out as a metal with its U, which suits insulators: a U favours moments, and an order of charges or orbitals that would open a gap can be missed."]}, "run_times": {"relaxation_and_ground_state": ["The learned potential PET-OMat, first guess at the structure, which DFT may not use (20 atoms): 8 s on 4 vCPUs (AMD EPYC).", "Our DFT code, r²SCAN+U single point, 8 runs (20 atoms, spin-polarised): from 12 s (3×3×3 k-mesh, light settings) to 32 s (45 k-points) on 4 vCPUs (AMD EPYC), summing to 2.6 min.", "Our DFT code, r²SCAN+U single point, 45 runs (spin-polarised): from 11 s (20 atoms, 5×5×5 k-mesh, light settings) to 77 s (40 atoms, 90 k-points, light settings) on 16 vCPUs (AMD EPYC), summing to 30 min.", "Our DFT code, r²SCAN+U search for the lowest filling of the orbitals, 2 runs (20 atoms, 16 k-points, spin-polarised, light settings): 19 to 27 s each on 4 vCPUs (AMD EPYC).", "Our DFT code, r²SCAN+U relaxation, 7 runs (spin-polarised): from 44 s (20 atoms, 192 k-points, 9 steps) to 3.3 min (40 atoms, 48 k-points, 11 steps) on 16 vCPUs (AMD EPYC), summing to 9.3 min.", "Our DFT code, r²SCAN+U single point with band energies, 2 runs (20 atoms, 500 k-points, spin-polarised): 49 s (bands at 32 k-points) and 83 s (bands at 282 k-points) on 16 vCPUs (AMD EPYC).", "Together these used 11 vCPU-hours."]}}